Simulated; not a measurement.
{"formula": "Ba2SnO4", "space_group": "I4/mmm", "property": "electronic permittivity and Born charges", "method": {"name": "HSE06 perturbation theory, with the ions held, on the structure from r²SCAN", "program": "dft", "known_error": "In our tests of HSE06 on 19 crystals without moments, the electronic permittivity was typically 2% from the measured one, and at worst 35% too low."}, "notes": ["The indices and the reflectance, at normal incidence, hold well below the gap and above the vibrations, and the polarisability is by Clausius and Mossotti's relation. A single permittivity is a mean over directions, and the single index and the reflectance follow from the mean electronic permittivity. The principal indices are listed lowest first, and the birefringence is their spread.", "Tensors have x along a and y in the plane of a and b, and a Born tensor is that of the atom at its site's listed position, with a row for each direction of the field. An element's sites are numbered in the structure's order.", "The structure's stability wasn't tested in HSE06.", "The values leave out spin–orbit coupling.", "The remaining notes are on the crystal's structure and ground state.", "The gap in r²SCAN is typically 20 to 30% too narrow, by our tests."], "values": {"electronic_permittivity": 3.81, "refractive_index": 1.95, "principal_refractive_indices": [1.944, 1.944, 1.969], "birefringence": 0.024, "reflectance_below_the_gap": 0.104, "electronic_polarisability_Å3_per_formula_unit": 13.3, "electronic_permittivity_tensor": [[3.78, 0, 0], [0, 3.78, 0], [0, 0, 3.88]], "born_charges_e": [{"site": "Ba", "mean": 2.69, "tensor": [[2.58, 0, 0], [0, 2.58, 0], [0, 0, 2.9]]}, {"site": "Sn", "mean": 4.19, "tensor": [[4.45, 0, 0], [0, 4.45, 0], [0, 0, 3.67]]}, {"site": "O1", "mean": -2.42, "tensor": [[-2.08, 0, 0], [0, -3.31, 0], [0, 0, -1.86]]}, {"site": "O2", "mean": -2.37, "tensor": [[-2.12, 0, 0], [0, -2.12, 0], [0, 0, -2.87]]}]}, "structure": {"cell": {"a": 4.159, "c": 13.311}, "sites": [["Ba", "4e", 0, 0, 0.3538], ["Sn", "2a", 0, 0, 0], ["O", "4c", 0, 0.5, 0], ["O", "4e", 0, 0, 0.1552]], "relaxed_in": "r²SCAN", "starting_structure": "a measured one from the Crystallography Open Database"}, "ground_state": {"method": "r²SCAN", "program": "dft", "energy_above_hull_meV_per_atom": 0, "magnetic_order": "none"}, "run_times": {"this_property": ["HSE06 single point (7 atoms, 32 k-points): 11 s on 16 vCPUs (Intel Xeon).", "HSE06 DFPT permittivity and Born charges with their ground state, 2 runs (7 atoms): 1.9 min (32 k-points) and 4.0 min (147 k-points) on 16 vCPUs (Intel Xeon).", "Together these used 98 vCPU-minutes."]}}